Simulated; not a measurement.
{"formula": "NaTl2RuCl6", "space_group": "Fm-3m", "property": "relaxed structure and formation energy", "method": {"name": "r²SCAN+rVV10", "program": "our DFT code"}, "notes": ["A learned potential took the relaxation's first steps, and DFT finished it. No distortion of lower symmetry was looked for, except any that an order of spins or orbitals brings, so the crystal may be unstable against one.", "The values with spin–orbit coupling rest on a further run, with no atom moved and the spins started along c. All the others leave it out. In our tests on six compounds, our DFT code and VASP differed by 0.01 eV per atom on average in the coupling's effect on the formation energy.", "The hull is built from a list of measured and predicted phases of these elements, in the same method. Most of those were relaxed by a learned potential and then loosely by DFT, which in a few left the potential's cell as it was.", "In our tests the cohesive energies of 22 transition metals missed by 0.4 eV per atom on average, and a compound carries its elements' errors in proportion.", "Without spin–orbit coupling, which lowers free atoms of Tl, Pb, Bi and Po, the cohesive energy is too high.", "The formation energy is relative to bcc Na, hcp Tl, hcp Ru and Cl₂ molecules.", "Our list of phases has no other structure of this formula, so none was compared.", "Without a U, the gap in r²SCAN+rVV10 of a compound with moments on an open d shell can be several times too narrow.", "The magnetic orders were compared without spin–orbit coupling, which is strong on Ru, and can change which is lowest.", "r²SCAN+rVV10 can choose the wrong magnetic order, or give one to a crystal that really has none."], "caution": "Some of these results are doubtful; see the notes after them.", "values": {"formation_energy_eV_per_atom": -1.244, "energy_above_hull_meV_per_atom": 38, "cohesive_energy_eV_per_atom": 3.28, "band_gap_eV": 0.2, "gap_is_direct": false, "least_direct_gap_eV": 0.61, "density_g_per_cm3": 4.98, "volume_Å3_per_atom": 24.87, "magnetic_order": "ferromagnetic", "kind_of_order_is_decided_in_this_method": false, "net_moment_μB_per_formula_unit": 1.0, "formation_energy_with_spin_orbit_eV_per_atom": -1.206, "band_gap_with_spin_orbit_eV": 0.18, "dimensions_of_bonding": 3, "is_polar": false, "nearest_neighbours_Å": {"Ru–Cl": 2.35, "Na–Cl": 2.64, "Tl–Cl": 3.53}, "neighbours": {"Na": "6 Cl at 2.64 Å [NaCl₆ octahedron]", "Tl": "12 Cl at 3.53 Å [TlCl₁₂ cuboctahedron]", "Ru": "6 Cl at 2.35 Å [RuCl₆ octahedron]", "Cl": "1 Ru at 2.35 Å, 1 Na at 2.64 Å and 4 Tl at 3.53 Å"}, "lowest_mixture_of_other_formulas": [{"formula": "Tl3Ru2Cl9", "space_group": "P6_3/mmc", "share_of_atoms": 0.7, "formation_energy_eV_per_atom": -1.045, "structure_is_by_analogy": true}, {"formula": "NaCl", "space_group": "Fm-3m", "share_of_atoms": 0.2, "formation_energy_eV_per_atom": -2.147, "structure_is_from": "the Materials Project"}, {"formula": "TlCl", "space_group": "Pm-3m", "share_of_atoms": 0.1, "formation_energy_eV_per_atom": -1.214, "structure_is_from": "the Materials Project"}], "energy_above_that_mixture_meV_per_atom": 38}, "structure": {"cell": {"a": 9.983}, "sites": [["Na", "4a", 0, 0, 0], ["Tl", "8c", 0.25, 0.25, 0.25], ["Ru", "4b", 0.5, 0.5, 0.5], ["Cl", "24e", 0.2643, 0, 0]], "relaxed_in": "r²SCAN+rVV10", "before_relaxation": {"source": "a calculated one from the Alexandria database", "space_group": "Fm-3m", "cell": {"a": 10.196}, "sites": [["Na", "4a", 0, 0, 0], ["Tl", "8c", 0.25, 0.25, 0.25], ["Ru", "4b", 0.5, 0.5, 0.5], ["Cl", "24e", 0.2675, 0, 0]]}}, "notes_on_the_results": {"notes": ["Opposed spins lay about as low or lower in the rougher runs, and that order may not have been relaxed in the structure by which parallel spins then gained, so the kind of order isn't decided.", "Through its 6 Cl, Na shares faces with 8 Tl, and corners with 6 Ru. Through its 12 Cl, Tl shares faces with 4 Na, 6 Tl and 4 Ru, and corners with 12 Tl. Through its 6 Cl, Ru shares faces with 8 Tl, and corners with 6 Na.", "A distortion to a lower symmetry strains the crystal by up to 0.4% and shifts atoms by up to 0.03 Å, which is averaged out in the structure that is given.", "The band gap is indirect, from X to Γ. Both edges of the gap belong to the minority spin. The least direct gap within one spin lies at a point near k = (0.73, 0.5, 0.27). Here k is in the reciprocal axes of the conventional cell."], "on_the_method": {"known_error": "On compounds with a large volume per atom in our tests, it missed measured formation enthalpies by 0.06 eV per atom and volumes by 1.7% on average. Its competing phases and elements may have used any of our builds. Put on one zero, their energies agreed within 0.13 meV per atom in nine of ten, but about one magnetic run in fifty ended in another state."}}, "run_times": {"relaxation_and_ground_state": ["The learned potential PET-MAD, first guess at the structure, which DFT may not use (10 atoms): 11 s on 4 vCPUs (AMD EPYC).", "Our DFT code, r²SCAN+rVV10 single point, 6 runs (10 atoms, spin-polarised): from 13 s (5×5×5 k-mesh, light settings) to 28 s (4×4×4 k-mesh, light settings) on 4 vCPUs (Intel Xeon), summing to 2.2 min.", "Our DFT code, r²SCAN+rVV10 single point, 4 runs (20 atoms, spin-polarised): from 16 s (64 k-points, light settings) to 57 s (196 k-points) on 16 vCPUs (Intel Xeon), summing to 2.5 min.", "Our DFT code, r²SCAN+rVV10 relaxation, 5 runs (spin-polarised): from 36 s (10 atoms, 7×7×7 k-mesh, 2 steps) to 2.9 min (20 atoms, 32 k-points, 8 steps) on 16 vCPUs (Intel Xeon), summing to 7.1 min.", "Our DFT code, r²SCAN+rVV10 single point, 6 runs (10 atoms, light settings): from 3 s (5×5×5 k-mesh) to 22 s (128 k-points, spin-polarised) on 4 vCPUs, summing to 75 s.", "Our DFT code, r²SCAN+rVV10 single point, 4 runs (64 k-points, spin-polarised, light settings): from 7 s (20 atoms) to 63 s (40 atoms) on 16 vCPUs, summing to 2.0 min.", "Our DFT code, r²SCAN+rVV10 relaxation, 4 runs (spin-polarised): from 10 s (20 atoms, 96 k-points, 2 steps) to 27 s (20 atoms, 36 k-points, 5 steps) on 16 vCPUs, summing to 77 s.", "Our DFT code, r²SCAN+rVV10 single point with band energies, 3 runs (10 atoms, 196 k-points, spin-polarised): from 13 s (bands at 31 k-points) to 15 s (bands at 15 k-points) on 16 vCPUs (Intel Xeon), summing to 42 s.", "Our DFT code, r²SCAN+rVV10 single point with band energies (10 atoms, 4×4×4 k-mesh, bands at 18 k-points, spin-polarised): 27 s on 4 vCPUs (Intel Xeon).", "Our DFT code, r²SCAN+rVV10+SOC single point with band energies (10 atoms, 4×4×4 k-mesh, bands at 18 k-points): 14 s on 16 vCPUs (AMD EPYC).", "Together these used 4.0 vCPU-hours."]}}